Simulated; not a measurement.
{"formula": "Ag2F3", "space_group": "C2/c", "property": "Bader charges", "method": {"name": "r²SCAN, with Bader's analysis of the density", "program": "our DFT code", "known_error": "In our tests on over 100 crystals, our DFT code's and VASP's mean charges of an element differed by 0.01 e in the median, and by about 0.3 e at most, in perchlorates, where our DFT code's match a calculation with all the electrons."}, "notes": ["Sites are numbered by element in the order of the structure's list, and are given only where an element's atoms differ by 0.05 e or more.", "A Bader charge is not an oxidation state: in a salt it's usually smaller, and in an alloy it also counts how the atoms share the space.", "Our own script averages the atoms' charges, and gives any maximum of the density on a bond between two like atoms of a non-metal or metalloid to those atoms.", "The remaining notes are on the crystal's structure and ground state.", "r²SCAN can choose the wrong magnetic order, or give one to a crystal that really has none."], "caution": "The crystal's structure or ground state is in some doubt; see the notes after the results.", "structure": {"cell": {"a": 9.516, "b": 6.348, "c": 5.75, "beta": 122.71}, "sites": [["Ag", "4c", 0.25, 0.25, 0], ["Ag", "4e", 0, 0.2432, 0.25], ["F", "4e", 0, 0.864, 0.25], ["F", "8f", 0.2056, 0.4061, 0.6472]], "relaxed_in": "r²SCAN", "starting_structure": "a calculated one from the Open Quantum Materials Database"}, "values": {"mean_charges_e": {"Ag": 1.02, "F": -0.68}, "charges_of_unlike_sites_e": {"Ag1": 1.23, "Ag2": 0.82}, "mean_basin_volumes_Å3": {"Ag": 17.2, "F": 12.9}}, "ground_state": {"method": "r²SCAN", "program": "our DFT code", "energy_above_hull_meV_per_atom": 18, "magnetic_order": "antiferromagnetic", "kind_of_order_is_decided_in_this_method": false}, "notes_on_the_results": {"notes": ["The remaining notes are on the crystal's structure and ground state.", "The crystal's relaxation began in space group R-3c with 10 atoms in the primitive cell, and didn't keep that symmetry.", "The magnetic order is undecided, since the states that were compared may fill their orbitals differently.", "Against the structure on which the magnetic orders were first compared, the lowest one's relaxation strains the crystal by up to 4.6% and shifts atoms by up to 0.24 Å.", "Without a U, the gap in r²SCAN of a compound with moments on an open d shell can be several times too narrow."]}, "run_times": {"this_property": ["Our DFT code, r²SCAN single point with Bader charges (20 atoms, 320 k-points, spin-polarised): 1.7 min on 16 vCPUs (AMD EPYC)."]}}